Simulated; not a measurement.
{"formula": "Zn4Ga9Al11", "space_group": "Cmmm", "property": "plasma frequency and Fermi velocity", "method": {"name": "r²SCAN", "program": "The DFT code and BoltzTraP2 26.3.1", "known_error": "In our tests on 28 metals, its plasma frequencies missed the measured ones by 13% in the median and were mostly too high, most of all in the magnets Fe and FeSn, at 1.7 and 2.6 times the measured."}, "notes": ["BoltzTraP2 interpolated the bands from 12025 irreducible k-points. The sums over the Fermi surface are at 300 K, without spin–orbit coupling. The plasma frequency is Drude's, unscreened. All electrons are taken to have one mean free path λ, which isn't calculated. Correlations that make electrons heavier are left out."], "structure": {"cell": {"a": 12.621, "b": 16.572, "c": 3.825}, "sites": [["Zn", "8p", 0.1731, 0.0786, 0], ["Ga", "2a", 0, 0, 0], ["Ga", "8p", 0.1071, 0.4028, 0], ["Ga", "8p", 0.1184, 0.2277, 0], ["Al", "2c", 0.5, 0, 0.5], ["Al", "4h", 0.2857, 0, 0.5], ["Al", "4j", 0, 0.1277, 0.5], ["Al", "4j", 0, 0.3062, 0.5], ["Al", "8q", 0.2328, 0.3291, 0.5]], "relaxed_in": "r²SCAN", "starting_structure": "a calculated one from the Alexandria database"}, "values": {"plasma_frequency_eV": 7.78, "rms_fermi_velocity_1e5_m_per_s": 10.6, "resistivity_times_mean_free_path_1e-16_ohm_m2": 9.21, "lowest_plasma_frequency_eV": 7.04, "highest_plasma_frequency_eV": 8.81, "resistivity_times_mean_free_path_along_best_axis_1e-16_ohm_m2": 7.43, "resistivity_times_mean_free_path_along_worst_axis_1e-16_ohm_m2": 10.9}, "ground_state": {"method": "r²SCAN", "program": "dft", "energy_above_hull_meV_per_atom": 112, "magnetic_order": "none"}, "notes_on_the_results": {"notes": ["The plasma frequency is 8.81 eV along c, 7.40 along a and 7.04 along b, with a root mean square of 7.78. On their own k-mesh, these sums have 0.34 states per eV and atom at the Fermi level.", "The resistivity times λ is 7.43 × 10⁻¹⁶ Ω m² along c, 10.1 along a and 10.9 along b, with a harmonic mean of 9.21."]}, "run_times": {"this_property": ["r²SCAN single point with band energies, 27 runs (24 atoms, 120 k-points): from 16 s (bands at 96 k-points) to 3.6 min (bands at 1,093 k-points) on 16 vCPUs, summing to 48 min.", "BoltzTraP2, band interpolation and Boltzmann transport, 5 runs (24 atoms): from 6 s (18 bands, 42 irreducible k-points) to 25 s (18 bands, 1,600 irreducible k-points) on 4 vCPUs (AMD EPYC), summing to 64 s.", "BoltzTraP2, band interpolation and Boltzmann transport, 2 runs (24 atoms, 18 bands): 77 s (4,356 irreducible k-points) and 10 min (12,025 irreducible k-points) on 32 vCPUs.", "Together these used 19 vCPU-hours."]}}